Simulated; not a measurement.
{"formula": "Cs2LiMoBr6", "space_group": "Fm-3m", "property": "refractive index and optical absorption", "method": {"name": "r²SCAN+U+rVV10 by independent particles, moved to HSE06's gap, without excitons, local fields, phonons or spin–orbit coupling", "program": "dft", "known_error": "We have no test on magnets, and in our tests on 54 other crystals with direct gaps over 1.2 eV, it missed the refractive index measured below the gap by 3% on average."}, "notes": ["In a magnet one shift for all transitions is crude, and those within an ion's own shell, which colour many such crystals, are missing. Its magnetic order, with its orbitals, has less symmetry than the given structure, and so adds to any difference between polarisations. Domains, or warmth, would average that part out.", "The onsets share the error of HSE06's gap. In our one test on a magnet of a 4d or 5d metal HSE06's gap was about 2 eV wider than the measured one, and in 44 magnetic insulators of 3d metals it missed by 0.7 eV on average.", "The remaining notes are on the crystal's structure and ground state.", "r²SCAN+U+rVV10 can choose the wrong magnetic order, or give one to a crystal that really has none."], "caution": "Some of these results are doubtful; see the notes after them.", "values": {"refractive_index_at_long_wavelengths": 1.94, "electronic_permittivity": 3.78, "refractive_index_at_589_nm": 2.01, "abbe_number": 19, "onset_of_direct_absorption_at_1_per_μm_eV": 3.57, "onset_above_band_gap_eV": 0.58, "onset_of_direct_absorption_at_10_per_μm_eV": 3.97, "direct_absorption_at_589_nm_per_μm": 0, "efficiency_of_an_ideal_solar_cell_0.5_μm_thick_by_direct_absorption_percent": 1.1}, "structure": {"cell": {"a": 10.716}, "sites": [["Cs", "8c", 0.25, 0.25, 0.25], ["Li", "4a", 0, 0, 0], ["Mo", "4b", 0.5, 0.5, 0.5], ["Br", "24e", 0.2551, 0, 0]], "relaxed_in": "r²SCAN+U+rVV10 (U = 2.7 eV on Mo)", "starting_structure": "a calculated one from the Alexandria database"}, "ground_state": {"method": "r²SCAN+U+rVV10", "program": "dft", "energy_above_hull_meV_per_atom": 1, "magnetic_order": "antiferromagnetic"}, "notes_on_the_results": {"notes": ["Every transition is moved up by 0.18 eV, which makes the least direct gap 2.99 eV, as in HSE06. That is also its band gap.", "The transition across r²SCAN+U+rVV10's least direct gap is forbidden or nearly so: its Kane energy 2|p|²/m is under 0.01 eV. The first transition at that point whose mean Kane energy is 1 eV or more lies 0.86 eV higher.", "Direct absorption that is under 1 per μm, but can still matter in a thick piece, begins at the least direct gap of 2.99 eV.", "Some polarisation reaches 1 per μm at 3.55 eV, and at 3.69 eV all of them do, a spread of 0.14 eV.", "Up to 10 eV, the mean ε₂, smoothed by 0.1 eV, has 5 peaks, of which the lowest in energy and the most prominent are 2.3 at 4.1 eV, 4.4 at 5.5 eV, 2.6 at 6.6 eV and 4.6 at 8.0 eV.", "Sunlight (AM1.5G) offers 1.9 mA/cm² above the band gap of 2.99 eV, of which a film 500 nm thick on a mirror, with no reflection at its front, absorbs 0.4. With only the radiative loss of a perfect absorber with that gap, a film's efficiency would be 1.1%.", "The order of its spins splits polarisations that the given structure makes alike, so the spread of the onsets is unsure, and the birefringence may owe something to that order.", "The remaining notes are on the crystal's structure and ground state.", "The gap in r²SCAN+U+rVV10 may be too narrow, but a U on Mo or W can also open a gap in a crystal that is really a metal."]}, "run_times": {"this_property": ["HSE06 single point with band energies (20 atoms, 18 k-points, bands at 5 k-points, spin-polarised): 42 s on 16 vCPUs (Intel Xeon).", "PBEsol+U single point (20 atoms, 4 k-points, spin-polarised): 7 s on 4 vCPUs (Intel Xeon).", "HSE06 single point (20 atoms, 18 k-points, spin-polarised): 46 s on 16 vCPUs (Intel Xeon).", "r²SCAN+U+rVV10 single point with independent-particle optics (20 atoms, 64 k-points, 194 bands, k·p interpolation between the k-points, spin-polarised): 86 s on 16 vCPUs (Intel Xeon).", "r²SCAN+U+rVV10 single point with independent-particle optics (20 atoms, 64 k-points, 1 k-point for the optics, 55 empty bands, spin-polarised): 38 s on 16 vCPUs (AMD EPYC).", "Together these used 57 vCPU-minutes."]}}